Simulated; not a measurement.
{"formula": "Ba6Fe8S15", "space_group": "I4/m", "property": "surface energy and band edges", "of": {"face": "(1 0 1)", "terminations": ["Fe, with 3 S at 0.50 Å beneath it as cut", "S, with BaFeS2 at 0.63 Å beneath it as cut"]}, "method": {"name": "r²SCAN on a slab", "program": "dft", "known_error": "Magnets with a gap are untested, and on ten faces of other crystals ionisation energies were on average 0.8 eV too low in r²SCAN and 0.4 eV off in HSE06, and up to 1.7 and 1.1 too low."}, "notes": ["Those differ slightly, which adds to the error of any difference between the runs, and can by itself fail a check.", "The slab was started in the crystal's magnetic order, and no other was tried at the face.", "The band edges given are the crystal's own.", "The surface stress is rough: in our test on one face of a metal, it went from 0.8 to 1.9 N/m with the mesh and the thickness.", "The moments are sizes, for each element's outermost atoms, however deep those lie. Each is within a sphere whose radius is about 0.4 of its atom's shortest bond, so a change in that bond at the face changes the value by that alone.", "The cut breaks 12.4 Ba–S (3.22 to 3.55 Å), 4.5 Fe–S (2.26 to 2.34 Å) and 1.1 Fe–Fe (2.63 Å) bonds per nm², for the two new faces together.", "The slab's two sides differ, so its energy and stress are their means, and any pair of numbers is in the order of the terminations.", "The slab's atoms weren't shaken in DFT, so any distortion that orders the orbitals at the face may have been missed. In our tests with a U on six faces whose ions have a choice of orbitals, shaking lowered two surface energies, by 12 and 23%.", "The slab is bare and stoichiometric. A learned potential (PET-OMat) chose its cut and starting positions, from which r²SCAN relaxed it, with its middle held. A reconstruction may have been missed.", "The remaining notes are on the crystal's structure and ground state.", "r²SCAN's large moments can open a gap in a chalcogenide or pnictide of Fe, Co or Ni that is really a metal, as FeSe is, though a real gap may also be over twice as wide.", "r²SCAN can choose the wrong magnetic order, or give one to a crystal that really has none."], "caution": "Some of these results are doubtful; see the notes after them.", "values": {"mean_surface_energy_J_per_m2": 0.53, "ionisation_energy_eV": [4.98, 4.21], "electron_affinity_eV": [4.62, 3.84], "work_function_eV": [4.77, 3.99], "mean_tensile_surface_stress_averaged_over_directions_N_per_m": 0.3, "outer_atoms_move_out_from_slab_middle_A": [{"Fe": -0.27}, {"S": 0.21}], "moment_within_spheres_of_topmost_atoms_μB": [{"Fe": 3.33}, {"Fe": 3.03}], "their_moment_within_spheres_in_the_crystal_μB": [{"Fe": 3.31}, {"Fe": 3.31}]}, "structure": {"cell": {"a": 11.55, "c": 10.15}, "sites": [["Ba", "4e", 0, 0, 0.3044], ["Ba", "8h", 0.1266, 0.2516, 0], ["Fe", "16i", 0.0636, 0.3452, 0.3703], ["S", "2a", 0, 0, 0], ["S", "4c", 0, 0.5, 0], ["S", "8h", 0.3065, 0.6105, 0], ["S", "16i", 0.078, 0.7233, 0.2304]], "relaxed_in": "r²SCAN", "starting_structure": "a measured one from the Crystallography Open Database", "slab": {"atoms": 174, "thickness_A": 22.9, "surface_cell": {"a": 11.55, "b": 15.38, "gamma": 90.0}}}, "ground_state": {"method": "r²SCAN", "program": "dft", "energy_above_hull_meV_per_atom": 14, "magnetic_order": "antiferromagnetic"}, "notes_on_the_results": {"notes": ["The slab has next to no gap. That may be because its faces have states of their own or charge passes between them, but also because its d or f electrons have filled other orbitals than in the crystal, so all its values are doubtful.", "A calculation of the band edges in HSE06 failed.", "Another cut of this face gives 0.57 J/m²."]}, "run_times": {"this_property": ["The learned potential PET-OMat, first guess at the structure, which DFT may not use (58 atoms): 12 s on 4 vCPUs (AMD EPYC).", "The learned potential PET-OMat, screening and relaxations of candidate slabs, 6 runs: from 7 s (at most 96 atoms) to 14 min (at most 200 atoms, 11 faces) on 16 vCPUs (AMD EPYC), summing to 23 min.", "r²SCAN relaxation in a fixed cell, 8 runs (spin-polarised, cell with vacuum): from 2.4 min (58 atoms, 6 k-points, 6 steps) to 17 min (116 atoms, 6 k-points, 6 steps) on 16 vCPUs, summing to 51 min.", "r²SCAN relaxation in a fixed cell, 5 runs (spin-polarised, cell with vacuum): from 6.2 min (174 atoms, 6 k-points, 4 steps) to 18 min (174 atoms, 12 k-points, 6 steps) on 32 vCPUs, summing to 48 min.", "r²SCAN single point, 23 runs (spin-polarised): from 29 s (58 atoms, 3×3×3 k-mesh) to 13 min (174 atoms, 6 k-points, cell with vacuum) on 16 vCPUs (AMD EPYC), summing to 94 min.", "r²SCAN single point, 4 runs (spin-polarised, cell with vacuum): from 7.8 min (116 atoms, 20 k-points) to 24 min (174 atoms, 20 k-points) on 32 vCPUs, summing to 62 min.", "r²SCAN single point with band energies, 7 runs (spin-polarised): from 21 s (58 atoms, 8 k-points, bands at 1 k-point) to 28 min (174 atoms, 6 k-points, bands at 12 k-points, cell with vacuum) on 16 vCPUs (AMD EPYC), summing to 1.7 h.", "r²SCAN single point with band energies (174 atoms, 20 k-points, bands at 14 k-points, spin-polarised, cell with vacuum): 26 min on 32 vCPUs (AMD EPYC).", "HSE06 single point with band energies, 2 runs (58 atoms, 4 k-points, bands at 3 k-points, spin-polarised): 32 min to 1.9 h each on 32 vCPUs (AMD EPYC).", "PBEsol+U single point (58 atoms, 2 k-points, spin-polarised): 2.1 min on 4 vCPUs (AMD EPYC).", "PBEsol+U search for the lowest filling of the orbitals (58 atoms, 2 k-points, spin-polarised, light settings): 7.6 min on 16 vCPUs (AMD EPYC).", "PBEsol+U single point (58 atoms, 2 k-points, spin-polarised): 38 s on 4 vCPUs (AMD EPYC).", "HSE06 single point, 2 runs (58 atoms, 4 k-points, spin-polarised, cell with vacuum): 12 to 19 min each on 16 vCPUs (AMD EPYC).", "HSE06 single point, 2 runs (116 atoms, 2 k-points, spin-polarised, cell with vacuum): 16 to 17 min each on 32 vCPUs (Intel Xeon).", "HSE06 single point, out of memory, 2 runs (116 atoms, 4 k-points, spin-polarised, cell with vacuum): 25 to 34 s each on 16 vCPUs (AMD EPYC).", "Together these used 251 vCPU-hours.", "These runs were for 6 cuts of its faces together."]}}